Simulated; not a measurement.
{"material": "amorphous Si₁O₁.₄₅N₀.₃₆ on monolayer WSe₂", "family": "amorphous insulators on monolayer channels", "design": {"channel": "WSe2", "host": "Si", "guest": null, "share": 0.5, "nitrogen": 0.2}, "what": "one periodic stack of amorphous Si₁O₁.₄₅N₀.₃₆ and monolayer WSe₂, with two interfaces", "formula": "W12H8N18O77Se24Si50", "method": "A stack is periodic, with one perfect trigonal prismatic sheet of 12 formula units between the two faces of a film of the insulator. The film was melted and quenched alone by the learned potential PET-MAD, with every mass set to 25 u, and four hydrogens on each face, which extra anions balance (two H₂O in an oxide). Restraints kept it within 21 Å, the anions apart, and each hydrogen on an anion near its face. That potential, with D3's dispersion, laid the sheet on the film and set the stack's height. Then r²SCAN+rVV10 relaxed its atoms for up to about eight steps at Γ, and r²SCAN at one other k-point lined up the sheet and the film's middle by the potentials at their atoms. The insulator's edges are medians over 6 cells of the glass alone, which PET-MAD quenched and r²SCAN relaxed. They are from PBE0 with 1/ε∞ of exact exchange, in one snapshot of PET-MAD's zero-point and 300 K vibrations. The sheet is cut from the 2H crystal, as r²SCAN+rVV10 relaxes that. Its edges are the free sheet's in HSE06, each moved as spin–orbit coupling moves r²SCAN's. The code is our DFT code, but for the crystal, the spin–orbit shifts and the glass's ε∞, which are VASP's.", "check_against_measurements": {"summary": "This method failed its check, against 20 barriers for holes by photoemission on MoS₂ and WS₂ of one or more layers. A change of insulator was 1.31 eV off (root mean square), where 0.5 was allowed and predicting no change gives 1.28. The values were 1.0 eV off, and the worst, one each of TiO₂ and ZnO, 2.5 eV. Three changes of channel on silica were 0.95 eV off, against 0.57. Six conduction edges by internal photoemission were from 0.4 eV too low to 1.4 eV too high. These figures are from before hydrogen was tethered to the anions in the melt. The channel's gap, which the barrier for electrons subtracts, is unchecked, as are the density, the permittivity and the bonds.", "properties": {}}, "caveats": ["The barriers rest on the dipoles of the film's faces, which the potential and the assumed amount of hydrogen set, and the standard errors leave that out. The potential feels no long-range field, and nothing keeps a film unpolarised. So a stack's barriers are for the film's middle, between faces whose own can differ by 2 eV. An insulator that is grown on a sheet may meet it quite differently, and its screening of the sheet's gap isn't included.", "A stack has a gap if r²SCAN gives it over 0.3 eV at its one k-point. The others are averaged in, and the mean is unsound if they are the majority.", "By our own rule, a cell is partly crystallised if its cations' strongest Bragg peak is over half a perfect crystal's. Glassy ones have 0.15 to 0.4 of it, and some lie between.", "The hybrid's gaps of these glasses can miss those of real films by about 2 eV either way. Silica's is 9.9 eV against a measured 8.9 (Afanas'ev and Stesmans, 2000).", "The quick quench leaves defects in some films, such as molecules of water, or silicon with under four anions."], "against_photoemission": "This very pair wasn't compared. In the check's SiO₂ on multilayer WSe₂, the insulator's conduction edge over the channel's valence edge is 0.41 eV below one group's measured value. Nitrogen moves the valence edge, and this design may miss by another amount.", "this_stack": {"electron_barrier_ev": 1.871, "hole_barrier_ev": 3.759, "r2scan_gap_at_one_k_point_ev": 0.202}, "mean_of_all_stacks": {"electron_barrier_ev": 2.027, "hole_barrier_ev": 3.606, "percent_with_a_gap": 75.0}, "partly_crystallised": false, "strongest_bragg_peak_of_the_cations": 0.181, "closest_pair_across_without_hydrogen": {"atoms": "Se–O", "angstrom": 3.0}, "hydrogens_on_no_anion": 0, "oxygens_with_two_or_more_hydrogens": 0, "silicons_with_under_four_anions": 3, "quench_ps": 13.8, "structure_from_learned_potential": {"lattice_angstrom": [[11.424, 0.0, 0.0], [-5.712, 9.894, 0.0], [0.0, 0.0, 27.691]], "sites_fractional": [["W", 0.1482, 0.6471, 0.0564], ["Se", 0.8143, 0.312, 0.9965], ["Se", 0.8145, 0.3125, 0.1155], ["W", 0.315, 0.9798, 0.0572], ["Se", 0.9817, 0.6466, 0.9963], ["Se", 0.9813, 0.6461, 0.1163], ["W", 0.1483, 0.1454, 0.0567], ["Se", 0.8146, 0.8122, 0.9965], ["Se", 0.8151, 0.813, 0.1168], ["W", 0.3143, 0.4785, 0.0564], ["Se", 0.9818, 0.1448, 0.9965], ["Se", 0.9814, 0.1458, 0.1163], ["W", 0.4819, 0.8139, 0.0572], ["Se", 0.1481, 0.4795, 0.9964], ["Se", 0.1483, 0.4804, 0.1155], ["W", 0.4811, 0.3123, 0.0567], ["Se", 0.149, 0.9792, 0.9967], ["Se", 0.1476, 0.9791, 0.117], ["W", 0.6489, 0.6461, 0.0568], ["Se", 0.3144, 0.3117, 0.9963], ["Se", 0.3142, 0.3126, 0.1167], ["W", 0.8147, 0.9789, 0.0566], ["Se", 0.4818, 0.6462, 0.9974], ["Se", 0.4809, 0.6456, 0.1166], ["W", 0.6469, 0.1451, 0.0568], ["Se", 0.3158, 0.8143, 0.9974], ["Se", 0.3144, 0.8123, 0.1171], ["W", 0.8144, 0.48, 0.0561], ["Se", 0.4811, 0.1455, 0.9966], ["Se", 0.4815, 0.1464, 0.1171], ["W", 0.9815, 0.8129, 0.0566], ["Se", 0.6475, 0.4792, 0.9965], ["Se", 0.6483, 0.4791, 0.1166], ["W", 0.9819, 0.3122, 0.0562], ["Se", 0.6481, 0.9798, 0.9969], ["Se", 0.6486, 0.9795, 0.1171], ["N", 0.0185, 0.6357, 0.5668], ["Si", 0.6854, 0.0749, 0.5623], ["O", 0.5557, 0.3838, 0.6452], ["O", 0.534, 0.9843, 0.6825], ["Si", 0.0065, 0.661, 0.5062], ["Si", 0.9633, 0.0504, 0.5423], ["O", 0.6989, 0.1779, 0.6068], ["O", 0.967, 0.3327, 0.7208], ["O", 0.6814, 0.0957, 0.5057], ["Si", 0.5654, 0.3153, 0.4288], ["Si", 0.2916, 0.2727, 0.3794], ["N", 0.9864, 0.9994, 0.597], ["Si", 0.0243, 0.891, 0.6267], ["O", 0.308, 0.3359, 0.7763], ["O", 0.9003, 0.7371, 0.6219], ["Si", 0.1032, 0.424, 0.346], ["O", 0.4018, 0.7592, 0.8161], ["Si", 0.4147, 0.5656, 0.3491], ["O", 0.8699, 0.2004, 0.2446], ["O", 0.5321, 0.563, 0.3856], ["Si", 0.8103, 0.7805, 0.4951], ["Si", 0.571, 0.0597, 0.4617], ["N", 0.7342, 0.7625, 0.4411], ["O", 0.292, 0.657, 0.9008], ["Si", 0.5975, 0.5967, 0.4379], ["O", 0.9763, 0.4842, 0.8412], ["O", 0.9693, 0.4548, 0.2141], ["N", 0.0624, 0.1567, 0.7418], ["Si", 0.5958, 0.5266, 0.6718], ["O", 0.9689, 0.9617, 0.8612], ["Si", 0.7711, 0.8998, 0.4011], ["Si", 0.0547, 0.2705, 0.7007], ["O", 0.9139, 0.5586, 0.7534], ["Si", 0.192, 0.6574, 0.3721], ["N", 0.0319, 0.5084, 0.3792], ["O", 0.4488, 0.1167, 0.638], ["O", 0.1034, 0.3634, 0.806], ["Si", 0.554, 0.0638, 0.6325], ["O", 0.5448, 0.2797, 0.5405], ["Si", 0.9792, 0.4339, 0.4331], ["Si", 0.0069, 0.3492, 0.2399], ["O", 0.8243, 0.2564, 0.7995], ["O", 0.344, 0.9455, 0.7915], ["O", 0.0375, 0.2635, 0.3563], ["O", 0.3668, 0.9199, 0.264], ["O", 0.5361, 0.1799, 0.4585], ["O", 0.1528, 0.6899, 0.7939], ["N", 0.1778, 0.2519, 0.427], ["Si", 0.3416, 0.9957, 0.8463], ["N", 0.6319, 0.4662, 0.4628], ["Si", 0.1502, 0.2539, 0.7916], ["Si", 0.1685, 0.7843, 0.5691], ["Si", 0.433, 0.7793, 0.594], ["Si", 0.8853, 0.5917, 0.604], ["O", 0.3747, 0.152, 0.2683], ["O", 0.6147, 0.634, 0.6297], ["O", 0.8995, 0.7082, 0.4932], ["N", 0.6418, 0.9358, 0.388], ["O", 0.7605, 0.8415, 0.3467], ["Si", 0.0111, 0.9867, 0.7346], ["O", 0.9124, 0.0388, 0.4127], ["Si", 0.4736, 0.8262, 0.6966], ["Si", 0.6367, 0.4427, 0.5268], ["N", 0.2606, 0.5536, 0.3656], ["O", 0.9607, 0.7169, 0.8324], ["O", 0.8805, 0.5135, 0.653], ["O", 0.71, 0.7259, 0.5417], ["O", 0.0725, 0.9402, 0.7785], ["Si", 0.9926, 0.6071, 0.8037], ["Si", 0.3349, 0.3642, 0.7179], ["N", 0.5418, 0.9487, 0.5871], ["Si", 0.8931, 0.0555, 0.626], ["O", 0.223, 0.1366, 0.3464], ["O", 0.8481, 0.9074, 0.7416], ["Si", 0.0092, 0.2036, 0.4119], ["N", 0.7177, 0.3123, 0.7178], ["O", 0.3129, 0.2375, 0.505], ["O", 0.6764, 0.9658, 0.2848], ["Si", 0.6428, 0.1684, 0.3646], ["O", 0.9885, 0.1987, 0.6498], ["O", 0.501, 0.0961, 0.3346], ["O", 0.1568, 0.8968, 0.6023], ["Si", 0.2227, 0.089, 0.2915], ["O", 0.2132, 0.3817, 0.6944], ["O", 0.1359, 0.1324, 0.2558], ["Si", 0.4121, 0.2979, 0.5507], ["O", 0.1155, 0.3301, 0.2086], ["Si", 0.4635, 0.0776, 0.2774], ["Si", 0.7306, 0.1237, 0.275], ["O", 0.338, 0.234, 0.6947], ["Si", 0.8064, 0.2491, 0.74], ["O", 0.6074, 0.1365, 0.2488], ["Si", 0.0425, 0.8816, 0.8334], ["O", 0.9698, 0.5312, 0.4727], ["O", 0.2386, 0.7691, 0.4146], ["O", 0.4017, 0.9246, 0.8818], ["O", 0.3352, 0.3952, 0.3398], ["Si", 0.3074, 0.7905, 0.781], ["N", 0.631, 0.0486, 0.4061], ["O", 0.1843, 0.9396, 0.8618], ["O", 0.0705, 0.1898, 0.5202], ["O", 0.329, 0.2319, 0.5997], ["O", 0.7631, 0.2038, 0.3264], ["O", 0.7637, 0.5098, 0.5639], ["O", 0.444, 0.7374, 0.649], ["O", 0.9082, 0.9403, 0.5017], ["Si", 0.4196, 0.2382, 0.6463], ["O", 0.6683, 0.3115, 0.3879], ["N", 0.1701, 0.8003, 0.5062], ["O", 0.7708, 0.9514, 0.6586], ["O", 0.765, 0.0902, 0.7319], ["O", 0.0761, 0.4281, 0.2891], ["O", 0.1887, 0.7313, 0.3233], ["O", 0.4222, 0.1581, 0.8498], ["O", 0.5923, 0.8245, 0.7281], ["O", 0.7254, 0.5641, 0.7045], ["N", 0.5119, 0.4703, 0.5503], ["O", 0.2909, 0.6596, 0.4861], ["O", 0.5581, 0.817, 0.8942], ["Si", 0.9602, 0.335, 0.8299], ["O", 0.4721, 0.5022, 0.7072], ["Si", 0.3693, 0.5871, 0.5069], ["O", 0.2526, 0.43, 0.5094], ["O", 0.2862, 0.7633, 0.5896], ["Si", 0.8061, 0.4771, 0.7076], ["O", 0.3355, 0.7711, 0.726], ["Si", 0.0285, 0.1235, 0.8584], ["Si", 0.2881, 0.7941, 0.4703], ["Si", 0.2052, 0.2815, 0.4874], ["N", 0.4522, 0.6684, 0.5595], ["Si", 0.6255, 0.8513, 0.3285], ["Si", 0.743, 0.9458, 0.7175], ["O", 0.1298, 0.7359, 0.23], ["O", 0.4827, 0.6002, 0.4705], ["Si", 0.5733, 0.6259, 0.573], ["O", 0.048, 0.9469, 0.6826], ["N", 0.4923, 0.7046, 0.3162], ["O", 0.1517, 0.926, 0.2909], ["O", 0.4368, 0.922, 0.4775], ["Si", 0.414, 0.7886, 0.8738], ["N", 0.9424, 0.2047, 0.8719], ["O", 0.4258, 0.2874, 0.4048], ["O", 0.835, 0.0735, 0.5702], ["Si", 0.2069, 0.8231, 0.277], ["N", 0.9521, 0.2856, 0.4461], ["H", 0.0737, 0.6383, 0.2299], ["H", 0.9037, 0.419, 0.1882], ["H", 0.144, 0.2703, 0.223], ["H", 0.0397, 0.0767, 0.26], ["H", 0.2079, 0.609, 0.8834], ["H", 0.5556, 0.7549, 0.9184], ["H", 0.856, 0.1579, 0.8917], ["H", 0.4865, 0.2068, 0.8246]]}, "structure_after_r2scan": {"lattice_angstrom": [[11.424, 0.0, 0.0], [-5.712, 9.894, 0.0], [0.0, 0.0, 27.691]], "sites_fractional": [["W", 0.1255, 0.6443, 0.0556], ["Se", 0.7915, 0.3096, 0.9958], ["Se", 0.7917, 0.3101, 0.1156], ["W", 0.292, 0.9773, 0.0565], ["Se", 0.9588, 0.6444, 0.9953], ["Se", 0.9591, 0.644, 0.1162], ["W", 0.1256, 0.1433, 0.0563], ["Se", 0.7917, 0.8101, 0.9959], ["Se", 0.7924, 0.8105, 0.1167], ["W", 0.292, 0.4766, 0.0558], ["Se", 0.9586, 0.1423, 0.9961], ["Se", 0.9582, 0.1431, 0.1163], ["W", 0.4588, 0.8106, 0.0563], ["Se", 0.1252, 0.4767, 0.9954], ["Se", 0.1267, 0.4789, 0.1155], ["W", 0.4588, 0.3101, 0.0561], ["Se", 0.1257, 0.9772, 0.9959], ["Se", 0.1251, 0.9768, 0.1169], ["W", 0.626, 0.6434, 0.0566], ["Se", 0.2918, 0.3095, 0.9956], ["Se", 0.2924, 0.3106, 0.1164], ["W", 0.7912, 0.9764, 0.0563], ["Se", 0.4602, 0.6436, 0.9966], ["Se", 0.4582, 0.6431, 0.1166], ["W", 0.6242, 0.1427, 0.0563], ["Se", 0.2924, 0.8119, 0.9962], ["Se", 0.2918, 0.81, 0.1167], ["W", 0.7922, 0.4777, 0.0557], ["Se", 0.4583, 0.1432, 0.9958], ["Se", 0.4584, 0.1437, 0.1169], ["W", 0.9588, 0.8106, 0.0561], ["Se", 0.6252, 0.4771, 0.9957], ["Se", 0.6257, 0.4764, 0.1166], ["W", 0.9596, 0.3105, 0.0559], ["Se", 0.6252, 0.9776, 0.996], ["Se", 0.6249, 0.9767, 0.1169], ["N", 0.0238, 0.6358, 0.5667], ["Si", 0.6904, 0.075, 0.5621], ["O", 0.5619, 0.385, 0.6458], ["O", 0.5429, 0.9871, 0.6829], ["Si", 0.0113, 0.6608, 0.5059], ["Si", 0.9701, 0.0515, 0.5417], ["O", 0.7056, 0.179, 0.6066], ["O", 0.9739, 0.3336, 0.7201], ["O", 0.6858, 0.0948, 0.5056], ["Si", 0.57, 0.3154, 0.4287], ["Si", 0.2961, 0.272, 0.3792], ["N", 0.992, 0.9999, 0.5967], ["Si", 0.0288, 0.8905, 0.6261], ["O", 0.3117, 0.3349, 0.7766], ["O", 0.9046, 0.7369, 0.6215], ["Si", 0.1077, 0.424, 0.3452], ["O", 0.4033, 0.7546, 0.8166], ["Si", 0.4195, 0.565, 0.3481], ["O", 0.8735, 0.1984, 0.2449], ["O", 0.5362, 0.5632, 0.3855], ["Si", 0.8154, 0.7808, 0.4948], ["Si", 0.5747, 0.0593, 0.4614], ["N", 0.74, 0.7633, 0.441], ["O", 0.3083, 0.6538, 0.9033], ["Si", 0.6028, 0.5979, 0.4374], ["O", 0.9832, 0.4882, 0.8409], ["O", 0.9659, 0.4513, 0.2145], ["N", 0.0672, 0.1567, 0.7408], ["Si", 0.6013, 0.5281, 0.6718], ["O", 0.9767, 0.9639, 0.8606], ["Si", 0.7753, 0.9006, 0.4008], ["Si", 0.0607, 0.2708, 0.6995], ["O", 0.9183, 0.559, 0.7535], ["Si", 0.1972, 0.6571, 0.3713], ["N", 0.0367, 0.5087, 0.3786], ["O", 0.4554, 0.1178, 0.6382], ["O", 0.1087, 0.3657, 0.8046], ["Si", 0.561, 0.0654, 0.6326], ["O", 0.5485, 0.279, 0.5414], ["Si", 0.984, 0.4346, 0.4323], ["Si", 0.0083, 0.3482, 0.2393], ["O", 0.8321, 0.2613, 0.799], ["O", 0.3537, 0.9478, 0.793], ["O", 0.0422, 0.2636, 0.356], ["O", 0.3714, 0.9205, 0.2636], ["O", 0.5421, 0.1814, 0.4592], ["O", 0.1571, 0.6954, 0.7926], ["N", 0.1823, 0.2514, 0.4269], ["Si", 0.3488, 0.994, 0.8483], ["N", 0.6362, 0.466, 0.4631], ["Si", 0.1531, 0.2541, 0.7905], ["Si", 0.1736, 0.7846, 0.5685], ["Si", 0.4377, 0.7795, 0.594], ["Si", 0.8902, 0.5916, 0.6035], ["O", 0.3797, 0.1532, 0.2684], ["O", 0.6195, 0.6349, 0.6297], ["O", 0.9035, 0.7073, 0.4939], ["N", 0.6444, 0.9324, 0.3882], ["O", 0.7643, 0.8399, 0.3469], ["Si", 0.0168, 0.9866, 0.7343], ["O", 0.9164, 0.0396, 0.4127], ["Si", 0.4803, 0.8284, 0.6968], ["Si", 0.6409, 0.4415, 0.5267], ["N", 0.2653, 0.5526, 0.3651], ["O", 0.965, 0.7194, 0.8318], ["O", 0.8863, 0.515, 0.6529], ["O", 0.7155, 0.7268, 0.5418], ["O", 0.0809, 0.9439, 0.7785], ["Si", 0.9979, 0.6101, 0.8035], ["Si", 0.3412, 0.3644, 0.7183], ["N", 0.5483, 0.9493, 0.5877], ["Si", 0.8984, 0.0553, 0.6255], ["O", 0.2275, 0.1354, 0.3466], ["O", 0.854, 0.9079, 0.7426], ["Si", 0.0135, 0.2044, 0.4116], ["N", 0.7249, 0.3133, 0.7169], ["O", 0.3159, 0.2361, 0.5058], ["O", 0.6796, 0.965, 0.2855], ["Si", 0.6466, 0.1676, 0.3646], ["O", 0.9939, 0.1995, 0.6487], ["O", 0.5049, 0.096, 0.3345], ["O", 0.1614, 0.8966, 0.602], ["Si", 0.2273, 0.0897, 0.2913], ["O", 0.2196, 0.3815, 0.6942], ["O", 0.1426, 0.1366, 0.2562], ["Si", 0.416, 0.2981, 0.5511], ["O", 0.1158, 0.3314, 0.2064], ["Si", 0.4679, 0.0781, 0.2772], ["Si", 0.7342, 0.1226, 0.2753], ["O", 0.3446, 0.2343, 0.6954], ["Si", 0.8135, 0.2505, 0.7394], ["O", 0.6122, 0.1372, 0.2489], ["Si", 0.0505, 0.8836, 0.8331], ["O", 0.9748, 0.5323, 0.472], ["O", 0.2445, 0.7686, 0.4141], ["O", 0.4069, 0.9194, 0.8827], ["O", 0.3411, 0.3943, 0.3398], ["Si", 0.3139, 0.7923, 0.7815], ["N", 0.634, 0.0489, 0.4062], ["O", 0.1904, 0.9387, 0.8621], ["O", 0.0745, 0.1922, 0.5203], ["O", 0.3342, 0.2329, 0.6005], ["O", 0.7673, 0.2034, 0.3267], ["O", 0.7682, 0.5083, 0.5638], ["O", 0.4489, 0.739, 0.6493], ["O", 0.9151, 0.9405, 0.5017], ["Si", 0.4261, 0.2393, 0.6466], ["O", 0.6722, 0.3112, 0.3878], ["N", 0.1748, 0.8001, 0.5058], ["O", 0.778, 0.9529, 0.6591], ["O", 0.773, 0.0911, 0.7331], ["O", 0.0813, 0.427, 0.2883], ["O", 0.1941, 0.7324, 0.3231], ["O", 0.425, 0.1558, 0.8542], ["O", 0.5985, 0.8256, 0.7284], ["O", 0.731, 0.5656, 0.7045], ["N", 0.5172, 0.4703, 0.5504], ["O", 0.2959, 0.6603, 0.4863], ["O", 0.5706, 0.8182, 0.8911], ["Si", 0.9677, 0.3401, 0.8296], ["O", 0.4782, 0.5028, 0.7079], ["Si", 0.3747, 0.5879, 0.5066], ["O", 0.2595, 0.4305, 0.5095], ["O", 0.2918, 0.7659, 0.5898], ["Si", 0.8115, 0.4784, 0.7072], ["O", 0.3425, 0.7744, 0.7264], ["Si", 0.0264, 0.1225, 0.8553], ["Si", 0.2929, 0.7942, 0.4698], ["Si", 0.2101, 0.2819, 0.4871], ["N", 0.4564, 0.6681, 0.5597], ["Si", 0.6279, 0.8479, 0.3284], ["Si", 0.7494, 0.9465, 0.718], ["O", 0.1342, 0.735, 0.2298], ["O", 0.4896, 0.6029, 0.4706], ["Si", 0.5781, 0.6261, 0.5727], ["O", 0.0515, 0.9457, 0.6823], ["N", 0.4983, 0.7011, 0.3143], ["O", 0.1564, 0.9265, 0.2903], ["O", 0.4409, 0.9225, 0.4784], ["Si", 0.4221, 0.7854, 0.8743], ["N", 0.9506, 0.2109, 0.8721], ["O", 0.4296, 0.287, 0.4056], ["O", 0.8393, 0.0724, 0.57], ["Si", 0.2116, 0.8235, 0.2765], ["N", 0.9568, 0.2867, 0.4462], ["H", 0.0737, 0.6381, 0.2305], ["H", 0.8867, 0.4129, 0.1942], ["H", 0.1496, 0.276, 0.2207], ["H", 0.0459, 0.0837, 0.2603], ["H", 0.2146, 0.6192, 0.8956], ["H", 0.577, 0.7544, 0.912], ["H", 0.8719, 0.1705, 0.8958], ["H", 0.5083, 0.2107, 0.8372]]}, "definitions": "The barrier for holes is the channel's valence edge less the insulator's, and that for electrons is the insulator's conduction edge less the channel's. By our own rule, the glass's valence edge passes over one filled level for every 20 anions, which in oxides usually puts it 0.2 to 0.7 eV under the highest, and with nitrogen can put it further. Its conduction edge passes over up to as many empty levels that are spread over fewer than ten atoms.", "run_times": ["r²SCAN and HSE06 on the channel in our DFT code, 2 runs (3 to 12 atoms): 24 to 45 s each on 16 vCPUs (AMD EPYC, Intel Xeon).", "melt, quench and vibrations of the glass with PET-MAD, 6 runs (121 atoms): 1,526 to 1,768 s each on 4 vCPUs (Intel Xeon).", "r²SCAN relaxation of the glass in our DFT code, 6 runs (121 atoms): 119 to 493 s each on 16 vCPUs (AMD EPYC, Intel Xeon).", "levels of the glass in our DFT code, once with HSE06 and twice with dielectric-dependent PBE0, 6 runs (121 atoms): 172 to 542 s each on 16 vCPUs (AMD EPYC, Intel Xeon).", "melt and quench of the film with PET-MAD, 16 runs (153 atoms): 1,335 to 2,993 s each on 4 vCPUs (AMD EPYC, Intel Xeon).", "relaxation of the sheet on the film with PET-MAD and D3, 16 runs (189 atoms): 629 to 1,672 s each on 4 vCPUs (AMD EPYC).", "r²SCAN+rVV10 relaxation of the stack in our DFT code, 16 runs (189 atoms): 89 to 217 s each on 16 vCPUs (AMD EPYC, Intel Xeon)."]}